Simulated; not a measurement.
{"material": "Tm on 3C-SiC(110)", "family": "contacts to silicon carbide", "design": {"semiconductor": "3C-SiC", "face": "(110)", "contact": "Tm"}, "name": "Tm on 3C-SiC(110)", "semiconductor": "3C-SiC", "semiconductor_face": "(110)", "contact": "Tm", "contact_structure": "hcp", "contact_space_group": "P6_3/mmc", "spin": "none, so any magnetic order is left out", "terminating_element": null, "segregated_element": null, "method": "Periodic cells of alternating semiconductor and contact, each with two interfaces and its own orientation of the contact, which takes the strain. The learned potential PET-MAD chose each cell's endings and arrangement. Our DFT code then relaxed all but the semiconductor's middle in r²SCAN (PAW, 480 eV). That build's own runs of the bulk crystals set its energies and levels against tables of the crystals' lattices, energies of formation and HSE06 band edges. Those tables and the comparison with measurements were made beforehand, with older builds of our DFT code. A barrier joins r²SCAN's Fermi level to the bulk's HSE06 band edges through the electrostatic potential in that middle, with spin–orbit coupling in the valence edge. It and the interface energy are means of the cell's two interfaces. The interface energy is against the bulk semiconductor and the strained contact, whose strain energy is the learned potential's, at the chemical potentials given, which are in the middle of any range that is left free, and against the pure element for any added atoms. That with no reservoir has each cell at the potentials that favour it least, of those that the two crystals allow. A relaxation has settled once its forces are under 0.12 eV/Å and the next step promises under 0.03 eV, or once they are under 0.35 eV/Å and two steps have gained under 0.03 eV.", "check_against_measurements": {"summary": "This method failed its comparison with measurements on such contacts. Against 8 published barriers of cleanly laid or reacted contacts on bare 6H-SiC, it was 0.39 eV off (root mean square), and 0.18 eV too high on average. Seven more, on oxygen-covered 3C-SiC, were 0.71 eV too low. Over all 15, the difference between two contacts was 0.51 eV off, which is worse than the 0.41 eV of predicting none, and had the right sign in only 12 of 23 pairs that differ by 0.2 eV or more. Most compounds, and interface energies, are unchecked. The calculated gaps are 0.11 to 0.14 eV under the measured ones in Hara's thesis (Kyoto University). So these values are this method's, and aren't known to be a real contact's.", "properties": {}}, "notes": ["the 4f electrons of Tm are held in the core, as for a trivalent atom", "every interface is clean and at 0 K; the search lets the outer 3 to 4 Å of each crystal mix, which for a reactive metal can take up most or all of the contact, as that may be only 11 Å thick", "the search is short and can miss the lowest arrangement, and the barriers have no image lowering or band bending", "the k-mesh is shifted to leave out the zone's centre, so states at a band's very edge aren't sampled; a negative barrier means that the Fermi level lies in the band, and its size is rough", "VASP supplied the band edges' small steps from the k-mesh to the true extrema, and the spin–orbit shift", "the learned potential was given Y in place of Tm"], "caution": "Some of these results are doubtful; see the notes after them.", "electron_barrier_eV": 0.58, "hole_barrier_eV": 1.64, "hse06_band_gap_eV": 2.22, "interface_energy_J_per_m2": null, "interface_energy_with_no_reservoir_J_per_m2": null, "values_are": "means over the cells", "cells_without_a_result": 0, "barrier_standard_error_eV": 0.35, "barrier_standard_error_is": "from the difference between a cell's two interfaces", "chemical_potentials_against_the_elements_eV": {"Si": -0.36, "C": -0.36, "Tm": 0.0}, "cells": [{"contact_face": "(10-10)", "contact_strains_percent": [5.9, -3.1], "area_angstrom2": 40.2, "formula": "C38Si39Tm20", "electron_barrier_eV": 0.58, "hole_barrier_eV": 1.64, "interface_energy_J_per_m2": null, "rough_electron_barriers_at_the_semiconductors_upper_and_lower_faces_from_the_field_in_its_middle_eV": [0.22, 0.93], "k_mesh": [6, 4, 1], "largest_force_eV_per_angstrom": 0.047, "relaxation_settled": true, "thickest_mixed_layer_angstrom": 3.2, "contact_atoms": 20, "contact_atoms_over_3.6_angstrom_from_the_semiconductors": 8, "structure_from_the_learned_potential": {"lattice_angstrom": [[3.079, 4.354, 0.0], [-6.157, 4.354, 0.0], [-3.542, 0.771, 35.841]], "species": ["Tm", "Tm", "Tm", "Tm", "Tm", "Tm", "C", "Si", "C", "Si", "Si", "C", "Si", "Si", "C", "C", "C", "Si", "C", "C", "Si", "Si", "Si", "C", "Si", "C", "Si", "C", "Si", "C", "Si", "C", "Si", "C", "Si", "C", "Si", "C", "Si", "C", "Si", "C", "Si", "C", "Si", "C", "Si", "C", "Si", "C", "Si", "C", "Si", "C", "Si", "C", "Si", "C", "Si", "C", "Si", "C", "Si", "C", "Si", "C", "Si", "C", "Si", "C", "C", "Si", "Si", "C", "Si", "C", "Si", "C", "Si", "C", "Tm", "Tm", "C", "Tm", "Tm", "Si", "Tm", "Si", "Tm", "Tm", "Tm", "Tm", "Tm", "Tm", "Tm", "Tm", "Tm"], "cartesian_positions_angstrom": [[-1.126, 2.879, -14.56], [-4.174, 4.957, -14.469], [0.555, 5.056, -12.447], [-2.442, 6.926, -12.278], [0.478, 1.975, -11.267], [-2.848, 3.789, -10.676], [-1.423, 5.778, -10.299], [2.697, 4.019, -10.072], [-1.542, 1.19, -10.015], [-0.039, 4.552, -9.873], [-1.526, 6.574, -8.563], [-0.011, 3.274, -8.468], [-4.618, 6.506, -8.453], [-1.562, 2.197, -8.43], [-3.071, 3.254, -8.42], [-3.105, 7.587, -8.411], [-1.54, 5.449, -6.98], [-3.069, 4.346, -6.961], [-4.629, 5.419, -6.925], [-1.529, 1.082, -6.916], [-0.007, -0.011, -6.915], [0.001, 4.371, -6.913], [-1.533, 6.529, -5.41], [-3.078, 3.275, -5.385], [1.538, 2.173, -5.39], [-3.08, 7.61, -5.383], [-1.544, 2.183, -5.382], [-0.0, 3.267, -5.39], [-3.079, 4.354, -3.848], [-1.539, 5.442, -3.848], [0.0, 0.0, -3.848], [-4.618, 5.442, -3.848], [0.0, 4.354, -3.848], [-1.539, 1.088, -3.848], [-1.539, 6.531, -2.309], [-3.079, 3.265, -2.309], [1.539, 2.177, -2.309], [-3.079, 7.619, -2.309], [-1.539, 2.177, -2.309], [0.0, 3.265, -2.309], [-3.079, 4.354, -0.77], [-1.539, 5.442, -0.77], [0.0, 0.0, -0.77], [-4.618, 5.442, -0.77], [0.0, 4.354, -0.77], [-1.539, 1.088, -0.77], [-1.539, 6.531, 0.77], [-3.079, 3.265, 0.77], [1.539, 2.177, 0.77], [-3.079, 7.619, 0.77], [-1.539, 2.177, 0.77], [0.0, 3.265, 0.77], [-3.079, 4.354, 2.309], [-1.539, 5.442, 2.309], [0.0, 0.0, 2.309], [-4.618, 5.442, 2.309], [0.0, 4.354, 2.309], [-1.539, 1.088, 2.309], [-1.539, 6.531, 3.848], [-3.079, 3.265, 3.848], [1.539, 2.177, 3.848], [-3.079, 7.619, 3.848], [-1.539, 2.177, 3.848], [0.0, 3.265, 3.848], [-3.076, 4.33, 5.4], [-1.538, 5.437, 5.381], [-0.004, 0.04, 5.367], [-4.591, 5.437, 5.376], [-0.01, 4.317, 5.422], [-1.57, 1.072, 5.416], [-0.026, 3.19, 6.862], [1.558, 2.228, 6.868], [-1.619, 6.555, 6.884], [-3.076, 7.71, 6.913], [-1.53, 2.1, 7.01], [-3.054, 3.262, 7.051], [-2.711, 4.808, 8.284], [-4.478, 5.596, 8.458], [-6.033, 4.483, 8.47], [-1.41, 1.177, 8.752], [0.126, 3.275, 9.161], [-0.368, 6.562, 9.61], [-1.926, 4.427, 9.916], [-3.905, 5.336, 10.782], [-0.937, 0.598, 11.365], [-2.165, 7.229, 12.188], [-1.138, 4.296, 12.314], [-2.999, 2.36, 12.604], [1.646, 2.431, 13.883], [-4.434, 3.464, 14.909], [-1.538, 1.379, 14.877], [-3.078, 5.758, 17.095], [-0.044, 3.6, 16.997], [-0.006, 0.315, 18.023], [-3.067, 2.474, 18.186], [1.522, 2.505, 20.157], [-1.532, 4.649, 20.278]]}, "structure_relaxed_in_r2scan": {"lattice_angstrom": [[3.079, 4.354, 0.0], [-6.157, 4.354, 0.0], [-3.523, 0.769, 35.102]], "species": ["Tm", "Tm", "Tm", "Tm", "Tm", "Tm", "C", "Si", "C", "Si", "Si", "C", "Si", "Si", "C", "C", "C", "Si", "C", "C", "Si", "Si", "Si", "C", "Si", "C", "Si", "C", "Si", "C", "Si", "C", "Si", "C", "Si", "C", "Si", "C", "Si", "C", "Si", "C", "Si", "C", "Si", "C", "Si", "C", "Si", "C", "Si", "C", "Si", "C", "Si", "C", "Si", "C", "Si", "C", "Si", "C", "Si", "C", "Si", "C", "Si", "C", "Si", "C", "C", "Si", "Si", "C", "Si", "C", "Si", "C", "Si", "C", "Tm", "Tm", "C", "Tm", "Tm", "Si", "Tm", "Si", "Tm", "Tm", "Tm", "Tm", "Tm", "Tm", "Tm", "Tm", "Tm"], "cartesian_positions_angstrom": [[-1.006, 2.839, -14.474], [-4.1, 4.912, -14.329], [0.552, 5.152, -12.341], [-2.433, 6.91, -12.182], [0.453, 2.017, -11.22], [-2.943, 3.939, -10.612], [-1.406, 5.769, -10.296], [2.769, 4.041, -10.048], [-1.513, 1.192, -10.037], [-0.034, 4.534, -9.876], [-1.523, 6.573, -8.548], [-0.005, 3.282, -8.471], [-4.617, 6.488, -8.465], [-1.557, 2.204, -8.449], [-3.071, 3.262, -8.429], [-3.106, 7.583, -8.396], [-1.542, 5.447, -6.973], [-3.074, 4.348, -6.952], [-4.632, 5.419, -6.921], [-1.528, 1.089, -6.923], [-0.008, -0.011, -6.905], [0.003, 4.375, -6.913], [-1.534, 6.531, -5.408], [-3.078, 3.273, -5.383], [1.538, 2.174, -5.391], [-3.081, 7.61, -5.376], [-1.544, 2.184, -5.387], [0.001, 3.267, -5.389], [-3.079, 4.354, -3.848], [-1.539, 5.442, -3.848], [0.0, 0.0, -3.848], [-4.618, 5.442, -3.848], [0.0, 4.354, -3.848], [-1.539, 1.088, -3.848], [-1.539, 6.531, -2.309], [-3.079, 3.265, -2.309], [1.539, 2.177, -2.309], [-3.079, 7.619, -2.309], [-1.539, 2.177, -2.309], [0.0, 3.265, -2.309], [-3.079, 4.354, -0.77], [-1.539, 5.442, -0.77], [0.0, 0.0, -0.77], [-4.618, 5.442, -0.77], [0.0, 4.354, -0.77], [-1.539, 1.088, -0.77], [-1.539, 6.531, 0.77], [-3.079, 3.265, 0.77], [1.539, 2.177, 0.77], [-3.079, 7.619, 0.77], [-1.539, 2.177, 0.77], [0.0, 3.265, 0.77], [-3.079, 4.354, 2.309], [-1.539, 5.442, 2.309], [0.0, 0.0, 2.309], [-4.618, 5.442, 2.309], [0.0, 4.354, 2.309], [-1.539, 1.088, 2.309], [-1.539, 6.531, 3.848], [-3.079, 3.265, 3.848], [1.539, 2.177, 3.848], [-3.079, 7.619, 3.848], [-1.539, 2.177, 3.848], [0.0, 3.265, 3.848], [-3.076, 4.335, 5.394], [-1.537, 5.44, 5.384], [-0.003, 0.04, 5.373], [-4.59, 5.441, 5.382], [-0.009, 4.318, 5.422], [-1.568, 1.075, 5.415], [-0.022, 3.201, 6.889], [1.565, 2.228, 6.884], [-1.621, 6.571, 6.882], [-3.083, 7.714, 6.915], [-1.528, 2.104, 7.007], [-3.05, 3.264, 7.045], [-2.711, 4.792, 8.279], [-4.477, 5.588, 8.473], [-6.023, 4.443, 8.51], [-1.41, 1.181, 8.765], [0.1, 3.233, 9.145], [-0.351, 6.525, 9.548], [-1.919, 4.398, 9.9], [-3.918, 5.277, 10.72], [-0.96, 0.568, 11.214], [-2.192, 7.179, 12.028], [-1.175, 4.276, 12.233], [-2.996, 2.292, 12.393], [1.585, 2.507, 13.661], [-4.419, 3.526, 14.617], [-1.521, 1.407, 14.664], [-2.974, 5.724, 16.755], [0.078, 3.549, 16.703], [0.08, 0.285, 17.594], [-2.964, 2.44, 17.779], [1.625, 2.466, 19.676], [-1.43, 4.625, 19.842]]}}], "notes_on_the_results": {"why_null": "Values of interface_energy_J_per_m2 and interface_energy_with_no_reservoir_J_per_m2 that aren't known to be sound are left out.", "notes": ["in its cell the two crystals have mixed, so the interface isn't abrupt: the barrier there is that of the mixed layer found, and not of the contact's own crystal and face, and the interface energy includes the heat of that reaction, as far as this thin cell and short search let it go", "the search could add or remove atoms at the chemical potentials given, as if from a reservoir", "the learned potential has this contact's own cell up to 4% from r²SCAN's, so its choice of cells, and the strain energy that the interface energy rests on, are less sure", "the bulk lattices, and any relaxation that isn't's, with its printed forces, are from older builds, which hold a lanthanide's 4f shell in the core by other PAW files: pslibrary's, with an added f projector"]}, "run_times": ["structure search with the learned potential PET-MAD, 2 runs (97 to 121 atoms): 546 to 1,049 s each on 16 vCPUs (AMD EPYC).", "r²SCAN relaxation in our DFT code (97 atoms): 224 s on 16 vCPUs (Intel Xeon).", "r²SCAN single point of a contact's cell in our DFT code (97 atoms): 61 s on 16 vCPUs (Intel Xeon).", "r²SCAN single point of the bulk semiconductor in our DFT code (2 atoms): 4 s on 16 vCPUs (Intel Xeon).", "r²SCAN single points of the bulk references in our DFT code, 2 runs (2 atoms): 7 to 8 s each on 8 vCPUs (Intel Xeon).", "r²SCAN single points of the bulk references in our DFT code, 2 runs (2 atoms): 4 to 6 s each on 16 vCPUs (AMD EPYC)."]}